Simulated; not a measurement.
{"material": "amorphous Sc₀.₈Y₀.₂O₁.₅ on monolayer MoS₂", "family": "amorphous insulators on monolayer channels", "design": {"channel": "MoS2", "host": "Sc", "guest": "Y", "share": 0.2, "nitrogen": 0}, "what": "band alignment of amorphous Sc₀.₈Y₀.₂O₁.₅ and monolayer MoS₂, as the mean of 14 stacks", "method": "A stack is periodic, with one perfect trigonal prismatic sheet of 12 formula units between the two faces of a film of the insulator. The film was melted and quenched alone by the learned potential PET-MAD, with every mass set to 25 u, and four hydrogens on each face, which extra anions balance (two H₂O in an oxide). Restraints kept it within 21 Å, the anions apart, and each hydrogen on an anion near its face. That potential, with D3's dispersion, laid the sheet on the film and set the stack's height. Then r²SCAN+rVV10 relaxed its atoms for up to about eight steps at Γ, and r²SCAN at one other k-point lined up the sheet and the film's middle by the potentials at their atoms. The insulator's edges are medians over 5 cells of the glass alone, which PET-MAD quenched and r²SCAN relaxed. They are from PBE0 with 1/ε∞ of exact exchange, in one snapshot of PET-MAD's zero-point and 300 K vibrations. The sheet is cut from the 2H crystal, as r²SCAN+rVV10 relaxes that. Its edges are the free sheet's in HSE06, each moved as spin–orbit coupling moves r²SCAN's. The code is our DFT code, but for the crystal, the spin–orbit shifts and the glass's ε∞, which are VASP's. VASP is version 6.6.1, in our patched build r9 for the channel, and our patched build r10 for the permittivity. Stacks and cells of the glass are tested by their structures, with limits of our own, and those that fail are left out of the means. A stack fails if its film flew apart in the melt, if its film is polarised, if it holds a molecule of N₂, or if it partly crystallised. A cell of the glass fails for either of the last two reasons, and also counts as partly crystallised if neighbouring cations' bond-order vectors q₆ overlap by over 0.5 on average. One with a bond between two anions is also run in r²SCAN on 2×2×2 k-points, and fails unless it has a gap of at least 0.5 eV there. Any that fail several tests are counted under only one. The method's own check against measurements was made without these tests. A film counts as polarised if its ions' formal charges, such as −2 for O, add up to a dipole of over 15 e Å, or if its potential varies by over 1 eV with depth. That potential is r²SCAN's at the atoms, less the bulk glass's, averaged over each of six layers 3 Å deep, and without the part that the two surfaces share in the median of this design's films. PET-MAD gives forces in two ways, as the gradient of its energy and by a quicker direct prediction, which needn't agree with it. The glass alone was quenched with the gradient. The stacks, and the glasses in the method's own check against measurements, were quenched with the direct forces. The optical permittivity is from r²SCAN in VASP.", "check_against_measurements": {"summary": "This method failed its check, against 20 barriers for holes by photoemission on MoS₂ and WS₂ of one or more layers. A change of insulator was 1.31 eV off (root mean square), where 0.5 was allowed and predicting no change gives 1.28. The values were 1.0 eV off, and the worst, one each of TiO₂ and ZnO, 2.5 eV. Three changes of channel on silica were 0.95 eV off, against 0.57. Six conduction edges by internal photoemission were from 0.4 eV too low to 1.4 eV too high. These figures are from before hydrogen was tethered to the anions in the melt. The channel's gap, which the barrier for electrons subtracts, is unchecked, as are the density, the permittivity and the bonds.", "properties": {}}, "caveats": ["A stack has a gap if r²SCAN gives it over 0.3 eV at its one k-point. The others are averaged in, and the mean is unsound if they are the majority.", "By our own rule, a cell is partly crystallised if its cations' strongest Bragg peak is over half a perfect crystal's. Glassy ones have 0.15 to 0.4 of it, and some lie between.", "The hybrid's gaps of these glasses can miss those of real films by about 2 eV either way. Silica's is 9.9 eV against a measured 8.9 (Afanas'ev and Stesmans, 2000).", "The quick quench leaves defects in some films, such as molecules of water, or silicon with under four anions."], "caution": "Some of these results are doubtful; see the notes after them.", "percent_of_stacks_with_a_gap": 100.0, "channel_gap_ev": 2.088, "values": {"electron_barrier_ev": 3.258, "hole_barrier_ev": 0.554, "insulator_gap_ev": 5.9, "density_g_cm3": 3.964, "optical_permittivity": 4.059}, "standard_errors_of_sampling": {"electron_barrier_ev": 0.088, "hole_barrier_ev": 0.099, "insulator_gap_ev": 0.129, "density_g_cm3": 0.041, "optical_permittivity": 0.034}, "standard_deviation_between_stacks_ev": 0.252, "with_the_glass_edges_from": {"r2scan": {"electron_barrier_ev": 2.531, "hole_barrier_ev": -0.289}, "hse06": {"electron_barrier_ev": 2.956, "hole_barrier_ev": 0.397}, "dielectric_dependent_pbe0_at_rest": {"electron_barrier_ev": 3.3, "hole_barrier_ev": 0.78}}, "tests_of_the_structures": {"stacks": {"calculated": 16, "passed": 14, "partly_crystallised": 2}, "cells_of_the_glass": {"calculated": 6, "passed": 5, "partly_crystallised": 1}}, "estimate_for_four_sheets": {"how": "No such stack was calculated. Four free sheets' edges are placed by the potentials at their outermost sheet's atoms, in the monolayer's line-up. They are from a 6×6 k-mesh, which can widen the gap by about 0.1 eV.", "electron_barrier_ev": 3.266, "hole_barrier_ev": 1.094, "channel_gap_ev": 1.541}, "definitions": "The barrier for holes is the channel's valence edge less the insulator's, and that for electrons is the insulator's conduction edge less the channel's. By our own rule, the glass's valence edge passes over one filled level for every 20 anions, which in oxides usually puts it 0.2 to 0.7 eV under the highest, and with nitrogen can put it further. Its conduction edge passes over up to as many empty levels that are spread over fewer than ten atoms.", "notes_on_the_results": {"caveats": ["The barriers rest on the dipoles of the film's faces, which the potential and the assumed amount of hydrogen set, and the standard errors leave that out. The potential feels no long-range field, and nothing keeps a film unpolarised. So a stack's barriers are for the film's middle, between faces whose own can differ by up to 1 eV in the stacks that count. An insulator that is grown on a sheet may meet it quite differently, and its screening of the sheet's gap isn't included."]}, "run_times": ["r²SCAN and HSE06 on the channel in our DFT code, 2 runs (3 to 12 atoms): 8 to 30 s each on 16 vCPUs (AMD EPYC, Intel Xeon).", "melt and quench of the film with PET-MAD, 16 runs (127 atoms): 1,062 to 2,477 s each on 4 vCPUs (AMD EPYC, Intel Xeon).", "relaxation of the sheet on the film with PET-MAD and D3, 16 runs (163 atoms): 277 to 875 s each on 4 vCPUs (AMD EPYC, Intel Xeon).", "r²SCAN+rVV10 relaxation of the stack in our DFT code, 16 runs (163 atoms): 62 to 233 s each on 16 vCPUs (AMD EPYC, Intel Xeon).", "melt, quench and vibrations of the glass with PET-MAD, on its energy's gradient, 6 runs (100 atoms): 3,482 to 4,461 s each on 4 vCPUs (AMD EPYC).", "r²SCAN relaxation of the glass in our DFT code, 6 runs (100 atoms): 92 to 617 s each on 16 vCPUs (AMD EPYC, Intel Xeon).", "levels of the glass in our DFT code, once with HSE06 and twice with dielectric-dependent PBE0, 6 runs (100 atoms): 216 to 330 s each on 16 vCPUs (AMD EPYC, Intel Xeon)."]}